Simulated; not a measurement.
{"subject": "A step of wet etching: the In–P bond of In(OH)₂(H₂O)–PH₂, attacked in water by water, helped by NH₃, with 3 further water molecules", "context": "The cluster is a free molecule that stands for one site of InP, with no lattice to hold it. A metal starts with at most four neighbours here, fewer than it has in many solids, and so may react far more easily than its film. Its levels include its uptake of water, which is taken to be fast, so they aren't like for like with a nonmetal's. It can take up only the case's own few waters, which it shares with any second metal, so it may still have too few. The etchant is met in ammonia and the SC-1 clean. Clusters and etchants are crossed systematically, so this needn't be a workable etch, and one step's rate isn't a film's etch rate.", "cluster_smiles": "[OH][In:1]([OH])(<-[OH2])[PH2:2]", "etchant_smiles": "[OH2:3].N", "numbered_atoms": "1 is the centre, 2 leaves it, and 3 or an atom like it attacks. Protons on N, O, S and halogens are free to move, so the names are of the starting forms.", "total_charge": 0, "method": {"search": "A learned potential (OrbMol-v2), with a correction for the solvent that we fitted to DFT, searched at random for the complexes, intermediates and saddles, with protons passing directly or by way of the other molecules. It kept only paths on which the named etchant breaks the named bond, though a water may bind the centre too, and which leave the cluster's other bonds whole. So an attack by another of the molecules, on another bond or on a capping group may be faster. Most of that search ran on a quicker network that we taught to copy the potential, which then refined the lowest. A second search tried more of the waters on each metal, and other ways of sharing them and their protons, at the minima and saddles of the likelier paths, and a third did so again at those that then seemed to decide the barrier. DFT converged those that seemed clearly lower, and ωB97M-V chose among them. B3LYP-D4 binds each of a metal's ligands about 10 kJ/mol more weakly than ωB97M-V. That, and its liking for H₃O⁺, were then allowed for in choosing those forms, the paths and the side wells. All structures are closed shells, so no path by way of radicals, or of the solid's own electrons and holes, was searched.", "structures_and_vibrations": "B3LYP-D4 in PySCF, in a C-PCM continuum of water with SMD's radii (but at least 2 Å for metals), then converged the lowest candidates, followed each saddle downhill to both its ends by relaxations in short steps, and gave the vibrations, by differences of its forces. Its basis is def2-SVP on H to F, and def2-TZVP on heavier atoms without the main groups' f functions, with diffuse functions on N, chalcogens and halogens. Every structure, vibration and energy here is from DFT or beyond. ", "energies": "Final energies are single points by PySCF, in the def2-TZVPD basis with density fitting, in SMD's continuum of water at 25 °C, with SMD18's radii for Br and I and at least 2 Å for each metal. Elements past Kr have def2's scalar-relativistic core potentials, and there is no other relativity, no spin–orbit coupling and no counterpoise correction. The second continuum is C-PCM, with 1.2 times the van der Waals radii (1.32 Å for H, and at least 2.4 Å for metals) and no surface tensions. The values in a vacuum are on the same structures. There most ions with two or more negative charges don't bind their last electrons, which only the basis holds in. CCSD(T) is a composite estimate of its basis limit in a vacuum, with ωB97M-V's solvation energy added: Hartree–Fock in quadruple zeta, MP2's correlation extrapolated from triple and quadruple zeta (both by PySCF), and Psi4's DLPNO-CCSD(T) less its local MP2 in triple zeta, with its normal cut-offs, but for a tight one on pairs and looser ones on triples. The bases are jun-cc-pV(n+d)Z for H, B to F and Al to Cl, cc-pwCVnZ for the d block, and aug-cc-pwCVnZ less its highest diffuse shell for the heavier p block, with core potentials from Cu on. The d block's outer cores and the heavier p block's d shells are correlated, and other cores are frozen. On 14 small reactions of ours, the local approximation was 0.014 eV (0.6% of their mean size) from canonical CCSD(T) on average, and at most 0.04 eV (3%), and bound every complex a little too weakly.", "charges_and_bond_orders": "Charges, Wiberg's bond orders (both in intrinsic atomic orbitals) and frontier levels are ωB97M-V's in SMD. Atoms are numbered by their lines in that point's own structure, and angles are in degrees.", "free_energies": "A free energy adds to each method's energy the zero-point and thermal terms of a rigid rotor and harmonic oscillator, with Grimme's free-rotor entropy for soft modes, at 1 mol/L. Each state is the lowest arrangement that was found for it, with no symmetry number or entropy of conformers, so values are for one bond. Changes of conformer and of hydrogen bonds, the moves of protons away from an intermediate's centre or within the reactants' and products' complexes, and a metal's uptake of water are all taken to be fast.", "barriers_and_rates": "The barrier is the largest rise in free energy along the path, from the separate reactants, their complex, or any intermediate that is reached before that rise's top. B3LYP-D4, with estimated thermal terms, judges which minima off the path are so reached. But where such a minimum seemed deep enough to raise the barrier, and its way in lay within about 30 kJ/mol of that top, ωB97M-V at 25 °C settles it for all methods. Every method's barrier is along the path that is lowest by ωB97M-V, which needn't be its own lowest. Rates are Eyring's, with no tunnelling or recrossing. The continuum is that of pure water at 25 °C at every temperature, which is a rough stand-in for a hot or concentrated bath, and its own entropy is counted in the energy. Bringing molecules together costs a gas's entropy here, so a barrier from the separate reactants probably grows too fast with temperature, by roughly 15 kJ/mol in 100 K, and these rates give no reliable activation energy."}, "known_errors": "These calculations missed their check against measurements, in every method. On 31 measured rates of molecules in water, ωB97M-V's barriers are 13 kJ/mol (17%) off on average, which is over a hundredfold in rate. It orders 49 of 53 clearly different pairs of molecules' rates rightly, but its differences are about as far off as the measured ones are large. Against 19 etch rates of Si, Ge and their compounds, each taken as one site's barrier, it's 27 kJ/mol (30%) off, and orders only 16 of 21 clear pairs rightly, so it doesn't predict selectivities. Its 22 activation energies are 30 kJ/mol (51%) too low on average. No molecule tested an oxidation, fluoride's attack on Si, or any bond of Si or Ge but Si–O, and nothing tested HfO₂, ZrO₂, a low-k film or any III–V compound but AlN. For metals, ωB97M-V's barriers are 15 kJ/mol (29%) too low on average for eight exchanges on dissolved Al and Ga. Against nine etch rates of metals' oxides they are 44 (54%) too low, and order only 8 of 14 clear pairs rightly. Water's own path also runs in such a bath, so a barrier above water's doesn't mean that this etchant slows the step. In our own tests, three new searches in place of the one, with an earlier and less thorough way of following them up, moved 102 barriers by 4 kJ/mol (6%) on average, 13 of them by over 10, and by at most 26. Converging and vibrating the structures again in a triple-zeta basis on every atom moved 21 smaller cases' barriers by 1.2 kJ/mol (1.4%) on average, and by at most 4. The forces leave out the grid's response. Adding it, on a finer grid, moved 34 structures' free energies by 0.3 kJ/mol on average (0.4% of a typical barrier), and by at most 3.", "separate_reactants": {"about": "The zero of every level is the cluster alone at 1 mol/L, and the etchant together with its waters at 1 mol/L, each in the continuum. Its metal has taken up no more water there, so the other levels include any that it then binds.", "cluster": {"centre": "In2", "centre's_charge": 1.38, "centre's_neighbours": [{"atoms": "In2–P5", "group": "PH₂, which leaves", "length_ang": 2.504, "bond_order": 0.9, "charge": -0.27}, {"atoms": "In2–O1", "group": "OH", "length_ang": 2.073, "bond_order": 0.56, "charge": -1.01, "hydrogen_bonds_accepted": 0, "angle_from_the_leaving_atom": 126}, {"atoms": "In2–O3", "group": "OH", "length_ang": 2.071, "bond_order": 0.56, "charge": -1.01, "hydrogen_bonds_accepted": 0, "angle_from_the_leaving_atom": 129}, {"atoms": "In2–O4", "group": "OH₂", "length_ang": 2.327, "bond_order": 0.24, "charge": -0.73, "hydrogen_bonds_accepted": 0, "angle_from_the_leaving_atom": 102}], "highest_filled_eV": -9.118, "lowest_empty_eV": 0.24}, "etchant_with_its_waters": {"molecules": "NH₃ + 4 H₂O", "highest_filled_eV": -10.638, "imaginary_modes_counted_as_real_per_cm": ["34i"]}}, "mechanism": "hydrolysis, in which the metal's uptake of water isn't counted as a step of its own", "lowest_path_found": [{"point": "the reactants' complex", "molecules": "InH₅PO₃⁻ + NH₄⁺ + 4 H₂O", "free_energy_at_25_C_kJ_per_mol": {"ωB97M-V": -8.4, "PBE0-D3(BJ)": -19.8, "r²SCAN-D4": -22.7, "LC-ωPBE-D3(BJ)": -12.5, "ωB97M-V in C-PCM": -24.2}, "energy_without_thermal_terms_by_ωB97M-V_kJ_per_mol": -88.0, "centre": "In2", "centre's_charge": 1.34, "centre's_neighbours": [{"atoms": "In2–P5", "group": "PH₂, which leaves", "length_ang": 2.519, "bond_order": 0.89, "charge": -0.28}, {"atoms": "In2–O1", "group": "OH", "length_ang": 2.124, "bond_order": 0.46, "charge": -0.9, "hydrogen_bonds_accepted": 2, "angle_from_the_leaving_atom": 118}, {"atoms": "In2–O3", "group": "OH", "length_ang": 2.124, "bond_order": 0.46, "charge": -0.91, "hydrogen_bonds_accepted": 2, "angle_from_the_leaving_atom": 117}, {"atoms": "In2–O10", "group": "OH", "length_ang": 2.106, "bond_order": 0.51, "charge": -0.96, "hydrogen_bonds_accepted": 1, "angle_from_the_leaving_atom": 119}], "imaginary_modes_counted_as_real_per_cm": ["36i"]}, {"point": "saddle 1", "what": "Between the two ends of its descents, H21 moves from N7 to P5.", "unstable_mode_per_cm": "424i", "that_mode_mostly_changes": ["N7–H21", "P5–H21"], "free_energy_at_25_C_kJ_per_mol": {"ωB97M-V": 78.6, "PBE0-D3(BJ)": 63.6, "r²SCAN-D4": 59.2, "LC-ωPBE-D3(BJ)": 60.3, "ωB97M-V in C-PCM": 75.9}, "energy_without_thermal_terms_by_ωB97M-V_kJ_per_mol": 22.6, "centre": "In2", "centre's_charge": 1.44, "centre's_neighbours": [{"atoms": "In2–P5", "group": "PH₃, which leaves", "length_ang": 2.539, "bond_order": 0.69, "charge": 0.08}, {"atoms": "In2–O1", "group": "OH", "length_ang": 2.078, "bond_order": 0.55, "charge": -0.95, "hydrogen_bonds_accepted": 1, "angle_from_the_leaving_atom": 109}, {"atoms": "In2–O4", "group": "OH", "length_ang": 2.08, "bond_order": 0.55, "charge": -0.94, "hydrogen_bonds_accepted": 1, "angle_from_the_leaving_atom": 111}, {"atoms": "In2–O10", "group": "OH", "length_ang": 2.104, "bond_order": 0.47, "charge": -0.91, "hydrogen_bonds_accepted": 2, "angle_from_the_leaving_atom": 103}], "other_changing_bonds": [{"atoms": "P5–H21", "length_ang": 1.537, "bond_order": 0.75}, {"atoms": "N7–H21", "length_ang": 1.599, "bond_order": 0.21}]}, {"point": "intermediate 1", "what": "an intermediate with the bond whole, and no new group other than water on the metal", "molecules": "InH₇PO₄⁻ + NH₄⁺ + 3 H₂O", "free_energy_at_25_C_kJ_per_mol": {"ωB97M-V": 31.5, "PBE0-D3(BJ)": 32.0, "r²SCAN-D4": 18.3, "LC-ωPBE-D3(BJ)": 21.6, "ωB97M-V in C-PCM": 20.1}, "energy_without_thermal_terms_by_ωB97M-V_kJ_per_mol": -35.2, "centre": "In2", "centre's_charge": 1.48, "centre's_neighbours": [{"atoms": "In2–P5", "group": "PH₃, which leaves", "length_ang": 2.889, "bond_order": 0.35, "charge": 0.17}, {"atoms": "In2–O1", "group": "OH", "length_ang": 2.084, "bond_order": 0.57, "charge": -1.01, "hydrogen_bonds_accepted": 0, "angle_from_the_leaving_atom": 85}, {"atoms": "In2–O3", "group": "OH", "length_ang": 2.103, "bond_order": 0.49, "charge": -0.96, "hydrogen_bonds_accepted": 1, "angle_from_the_leaving_atom": 80}, {"atoms": "In2–O4", "group": "OH", "length_ang": 2.136, "bond_order": 0.46, "charge": -0.97, "hydrogen_bonds_accepted": 1, "angle_from_the_leaving_atom": 172}, {"atoms": "In2–O6", "group": "OH", "length_ang": 2.121, "bond_order": 0.45, "charge": -0.9, "hydrogen_bonds_accepted": 2, "angle_from_the_leaving_atom": 83}]}, {"point": "saddle 2", "what": "Between the two ends of its descents, In2–P5 breaks.", "unstable_mode_per_cm": "37i", "that_mode_mostly_changes": ["In2–P5"], "free_energy_at_25_C_kJ_per_mol": {"ωB97M-V": 24.4, "PBE0-D3(BJ)": 27.3, "r²SCAN-D4": 16.5, "LC-ωPBE-D3(BJ)": 17.2, "ωB97M-V in C-PCM": 12.5}, "energy_without_thermal_terms_by_ωB97M-V_kJ_per_mol": -38.6, "note": "By ωB97M-V, with the thermal terms, it lies under a neighbouring minimum, and so is no barrier from that side.", "centre": "In2", "centre's_charge": 1.53, "centre's_neighbours": [{"atoms": "In2–P5", "group": "PH₃, which leaves", "length_ang": 3.427, "bond_order": 0.17, "charge": 0.1}, {"atoms": "In2–O1", "group": "OH", "length_ang": 2.066, "bond_order": 0.59, "charge": -1.0, "hydrogen_bonds_accepted": 0, "angle_from_the_leaving_atom": 82}, {"atoms": "In2–O3", "group": "OH", "length_ang": 2.081, "bond_order": 0.52, "charge": -0.95, "hydrogen_bonds_accepted": 1, "angle_from_the_leaving_atom": 79}, {"atoms": "In2–O4", "group": "OH", "length_ang": 2.099, "bond_order": 0.51, "charge": -0.96, "hydrogen_bonds_accepted": 1, "angle_from_the_leaving_atom": 172}, {"atoms": "In2–O6", "group": "OH", "length_ang": 2.103, "bond_order": 0.47, "charge": -0.9, "hydrogen_bonds_accepted": 2, "angle_from_the_leaving_atom": 73}], "other_imaginary_modes_counted_as_real_per_cm": ["10i"]}, {"point": "the products' complex", "molecules": "InH₄O₄⁻ + H₃P + NH₄⁺ + 3 H₂O", "free_energy_at_25_C_kJ_per_mol": {"ωB97M-V": 22.7, "PBE0-D3(BJ)": 25.1, "r²SCAN-D4": 15.8, "LC-ωPBE-D3(BJ)": 15.5, "ωB97M-V in C-PCM": 14.4}, "energy_without_thermal_terms_by_ωB97M-V_kJ_per_mol": -37.8, "centre": "In2", "centre's_charge": 1.57, "centre's_neighbours": [{"atoms": "In2–P5", "group": "PH₃, which leaves", "length_ang": 4.051, "bond_order": 0.04, "charge": 0.06}, {"atoms": "In2–O1", "group": "OH", "length_ang": 2.065, "bond_order": 0.6, "charge": -0.99, "hydrogen_bonds_accepted": 0}, {"atoms": "In2–O3", "group": "OH", "length_ang": 2.08, "bond_order": 0.53, "charge": -0.96, "hydrogen_bonds_accepted": 1}, {"atoms": "In2–O4", "group": "OH", "length_ang": 2.087, "bond_order": 0.53, "charge": -0.96, "hydrogen_bonds_accepted": 1}, {"atoms": "In2–O6", "group": "OH", "length_ang": 2.097, "bond_order": 0.48, "charge": -0.9, "hydrogen_bonds_accepted": 2}], "imaginary_modes_counted_as_real_per_cm": ["49i"]}], "barrier": {"at_25_C_kJ_per_mol": {"ωB97M-V": 101.7, "PBE0-D3(BJ)": 96.0, "r²SCAN-D4": 90.4, "LC-ωPBE-D3(BJ)": 85.5, "ωB97M-V in C-PCM": 110.6}, "range_over_the_methods_kJ_per_mol": 25.1, "that_range_as_percent_of_ωB97M-V's_barrier": 25, "by_ωB97M-V_it_runs": "from intermediate 2, a side well that is reached more easily than that top, to saddle 1", "its_parts_by_ωB97M-V_kJ_per_mol": {"energy_in_a_vacuum": 133.2, "the_continuum": -8.7, "zero_point_energy": -20.2, "thermal_enthalpy": 1.8, "minus_T_times_entropy": -4.4}, "the_same_rise_by_the_structures'_B3LYP-D4_kJ_per_mol": 93.0}, "rates": [{"celsius": 25, "barrier_by_ωB97M-V_kJ_per_mol": 101.7, "log10_of_the_rate_per_second_with_1_mol_per_L_of_etchant": {"ωB97M-V": -5.0, "PBE0-D3(BJ)": -4.0, "r²SCAN-D4": -3.0, "LC-ωPBE-D3(BJ)": -2.2, "ωB97M-V in C-PCM": -6.6}}, {"celsius": 80, "barrier_by_ωB97M-V_kJ_per_mol": 101.1, "log10_of_the_rate_per_second_with_1_mol_per_L_of_etchant": {"ωB97M-V": -2.1, "PBE0-D3(BJ)": -1.2, "r²SCAN-D4": -0.4, "LC-ωPBE-D3(BJ)": 0.3, "ωB97M-V in C-PCM": -3.4}}], "another_path": {"mechanism": "binding first: the metal takes a new group, beside its waters or in place of one, and the bond breaks afterwards", "points": ["the reactants' complex", {"point": "saddle 3", "what": "Between the two ends of its descents, In2–N7 forms.", "unstable_mode_per_cm": "100i", "that_mode_mostly_changes": ["In2–N7"], "free_energy_at_25_C_kJ_per_mol": {"ωB97M-V": 14.4, "PBE0-D3(BJ)": 12.1, "r²SCAN-D4": 5.1, "LC-ωPBE-D3(BJ)": 17.0, "ωB97M-V in C-PCM": 6.2}, "energy_without_thermal_terms_by_ωB97M-V_kJ_per_mol": -60.6, "centre": "In2", "centre's_charge": 1.3, "centre's_neighbours": [{"atoms": "In2–P5", "group": "PH₂, which leaves", "length_ang": 2.512, "bond_order": 0.92, "charge": -0.25}, {"atoms": "In2–O1", "group": "OH", "length_ang": 2.09, "bond_order": 0.52, "charge": -0.95, "hydrogen_bonds_accepted": 1, "angle_from_the_leaving_atom": 130}, {"atoms": "In2–O4", "group": "OH₂", "length_ang": 2.295, "bond_order": 0.28, "charge": -0.74, "hydrogen_bonds_accepted": 0, "angle_from_the_leaving_atom": 98}, {"atoms": "In2–N7", "group": "NH₃", "length_ang": 2.967, "bond_order": 0.12, "charge": -0.83, "hydrogen_bonds_accepted": 1, "angle_from_the_leaving_atom": 84}, {"atoms": "In2–O10", "group": "OH", "length_ang": 2.094, "bond_order": 0.52, "charge": -0.94, "hydrogen_bonds_accepted": 1, "angle_from_the_leaving_atom": 124}]}, {"point": "intermediate 2", "what": "an intermediate with the bond whole, and a new group other than water on the metal", "molecules": "InH₇PNO₂ + 5 H₂O", "free_energy_at_25_C_kJ_per_mol": {"ωB97M-V": -23.1, "PBE0-D3(BJ)": -32.4, "r²SCAN-D4": -31.2, "LC-ωPBE-D3(BJ)": -25.2, "ωB97M-V in C-PCM": -34.6}, "energy_without_thermal_terms_by_ωB97M-V_kJ_per_mol": -102.0, "centre": "In2", "centre's_charge": 1.36, "centre's_neighbours": [{"atoms": "In2–P5", "group": "PH₂, which leaves", "length_ang": 2.51, "bond_order": 0.92, "charge": -0.26}, {"atoms": "In2–O1", "group": "OH", "length_ang": 2.113, "bond_order": 0.47, "charge": -0.89, "hydrogen_bonds_accepted": 2, "angle_from_the_leaving_atom": 121}, {"atoms": "In2–N7", "group": "NH₃", "length_ang": 2.252, "bond_order": 0.37, "charge": -0.82, "hydrogen_bonds_accepted": 0, "angle_from_the_leaving_atom": 116}, {"atoms": "In2–O10", "group": "OH", "length_ang": 2.102, "bond_order": 0.5, "charge": -0.91, "hydrogen_bonds_accepted": 2, "angle_from_the_leaving_atom": 121}]}, {"point": "saddle 4", "what": "Between the two ends of its descents, H18 moves from O6 to P5, H22 moves from O8 to O9 and H25 moves from O9 to O6.", "unstable_mode_per_cm": "1184i", "that_mode_mostly_changes": ["O6–H18", "P5–H18"], "free_energy_at_25_C_kJ_per_mol": {"ωB97M-V": 84.9, "PBE0-D3(BJ)": 68.9, "r²SCAN-D4": 55.4, "LC-ωPBE-D3(BJ)": 68.7, "ωB97M-V in C-PCM": 73.2}, "energy_without_thermal_terms_by_ωB97M-V_kJ_per_mol": 16.2, "centre": "In2", "centre's_charge": 1.39, "centre's_neighbours": [{"atoms": "In2–P5", "group": "PH₃, which leaves", "length_ang": 2.572, "bond_order": 0.66, "charge": -0.1}, {"atoms": "In2–O1", "group": "OH", "length_ang": 2.098, "bond_order": 0.55, "charge": -1.02, "hydrogen_bonds_accepted": 0, "angle_from_the_leaving_atom": 127}, {"atoms": "In2–O3", "group": "OH", "length_ang": 2.121, "bond_order": 0.47, "charge": -0.96, "hydrogen_bonds_accepted": 1, "angle_from_the_leaving_atom": 114}, {"atoms": "In2–N7", "group": "NH₃", "length_ang": 2.373, "bond_order": 0.29, "charge": -0.81, "hydrogen_bonds_accepted": 0, "angle_from_the_leaving_atom": 94}, {"atoms": "In2–O8", "group": "OH", "length_ang": 2.199, "bond_order": 0.39, "charge": -0.91, "hydrogen_bonds_accepted": 2, "angle_from_the_leaving_atom": 91}], "other_changing_bonds": [{"atoms": "P5–H18", "length_ang": 1.672, "bond_order": 0.56}, {"atoms": "O6–H18", "length_ang": 1.28, "bond_order": 0.36}]}, {"point": "intermediate 3", "what": "an intermediate with the bond whole, and a new group other than water on the metal", "molecules": "InH₁₁PNO₄ + 3 H₂O", "free_energy_at_25_C_kJ_per_mol": {"ωB97M-V": 9.1, "PBE0-D3(BJ)": 17.3, "r²SCAN-D4": -1.5, "LC-ωPBE-D3(BJ)": 1.2, "ωB97M-V in C-PCM": -5.4}, "energy_without_thermal_terms_by_ωB97M-V_kJ_per_mol": -58.2, "centre": "In2", "centre's_charge": 1.46, "centre's_neighbours": [{"atoms": "In2–P5", "group": "PH₃, which leaves", "length_ang": 2.849, "bond_order": 0.37, "charge": 0.18}, {"atoms": "In2–O1", "group": "OH", "length_ang": 2.135, "bond_order": 0.46, "charge": -0.96, "hydrogen_bonds_accepted": 1, "angle_from_the_leaving_atom": 87}, {"atoms": "In2–O3", "group": "OH₂", "length_ang": 2.346, "bond_order": 0.25, "charge": -0.76, "hydrogen_bonds_accepted": 0, "angle_from_the_leaving_atom": 86}, {"atoms": "In2–O4", "group": "OH", "length_ang": 2.136, "bond_order": 0.46, "charge": -0.96, "hydrogen_bonds_accepted": 1, "angle_from_the_leaving_atom": 87}, {"atoms": "In2–O6", "group": "OH", "length_ang": 2.14, "bond_order": 0.46, "charge": -0.96, "hydrogen_bonds_accepted": 1, "angle_from_the_leaving_atom": 92}, {"atoms": "In2–N7", "group": "NH₃", "length_ang": 2.278, "bond_order": 0.33, "charge": -0.82, "hydrogen_bonds_accepted": 0, "angle_from_the_leaving_atom": 171}]}, {"point": "saddle 5", "what": "Between the two ends of its descents, In2–N7 breaks.", "unstable_mode_per_cm": "123i", "that_mode_mostly_changes": ["In2–N7"], "free_energy_at_25_C_kJ_per_mol": {"ωB97M-V": 49.5, "PBE0-D3(BJ)": 54.8, "r²SCAN-D4": 38.8, "LC-ωPBE-D3(BJ)": 43.3, "ωB97M-V in C-PCM": 34.7}, "energy_without_thermal_terms_by_ωB97M-V_kJ_per_mol": -18.1, "centre": "In2", "centre's_charge": 1.45, "centre's_neighbours": [{"atoms": "In2–P5", "group": "PH₃, which leaves", "length_ang": 2.773, "bond_order": 0.44, "charge": 0.2}, {"atoms": "In2–O1", "group": "OH", "length_ang": 2.101, "bond_order": 0.51, "charge": -0.96, "hydrogen_bonds_accepted": 1, "angle_from_the_leaving_atom": 95}, {"atoms": "In2–O3", "group": "OH", "length_ang": 2.087, "bond_order": 0.51, "charge": -0.95, "hydrogen_bonds_accepted": 1, "angle_from_the_leaving_atom": 91}, {"atoms": "In2–O4", "group": "OH₂", "length_ang": 2.319, "bond_order": 0.26, "charge": -0.76, "hydrogen_bonds_accepted": 0, "angle_from_the_leaving_atom": 177}, {"atoms": "In2–O6", "group": "OH", "length_ang": 2.086, "bond_order": 0.52, "charge": -0.94, "hydrogen_bonds_accepted": 1, "angle_from_the_leaving_atom": 94}, {"atoms": "In2–N7", "group": "NH₃", "length_ang": 3.119, "bond_order": 0.09, "charge": -0.84, "hydrogen_bonds_accepted": 1, "angle_from_the_leaving_atom": 83}], "other_imaginary_modes_counted_as_real_per_cm": ["36i"]}, "intermediate 1", "saddle 2", "the products' complex"], "barrier_at_25_C_kJ_per_mol": {"ωB97M-V": 108.0, "PBE0-D3(BJ)": 101.3, "r²SCAN-D4": 86.6, "LC-ωPBE-D3(BJ)": 93.9, "ωB97M-V in C-PCM": 107.8}}, "net_reaction": {"about": "That bond's reaction with the neutral reagent, between separate molecules in the continuum with no explicit water, each at 1 mol/L but for water, which is pure. Against eight measured equilibria, ωB97M-V's net reactions are 28 kJ/mol (109%) too favourable for the four in which HF replaces a borate's OH, and 6 (47%) off on average for the rest.", "smiles": "O + [OH][In]([OH])(<-[OH2])[PH2] >> P + [OH][In]([OH])([OH])<-[OH2]", "free_energy_at_25_C_kJ_per_mol": {"ωB97M-V": 22.1, "PBE0-D3(BJ)": 33.1, "r²SCAN-D4": 24.9, "LC-ωPBE-D3(BJ)": 20.2, "CCSD(T)": 21.9, "ωB97M-V in C-PCM": 24.3}, "energy_without_thermal_terms_by_ωB97M-V_kJ_per_mol": 41.6}, "starts_in_the_search": 9394, "series": ["In(OH)₂(H₂O) bound to an element of group V, in which what changes is the group that leaves", "M(OH)₂(H₂O)–PH₂, in which what changes is the element M", "In(OH)₂(H₂O)–PH₂ with each etchant"], "structures_ang": {"the separate cluster": ["O -0.096 2.036 -0.997", "In -0.152 0.070 -0.342", "O -2.199 -0.235 -0.430", "O -0.206 0.541 1.936", "P 1.709 -1.598 -0.503", "H 0.818 2.290 -1.194", "H -2.398 -1.174 -0.298", "H -0.864 1.218 2.169", "H 0.638 0.872 2.288", "H 0.824 -2.685 -0.745", "H 1.926 -1.335 -1.884"], "the reactants' complex": ["O -1.156 -0.846 0.421", "In -0.849 0.000 -1.503", "O 1.274 -0.010 -1.500", "O -1.706 0.635 2.567", "P -1.993 -1.090 -3.464", "O 1.074 -1.659 1.731", "N 1.907 1.019 0.956", "O 2.461 -2.242 -0.654", "O -0.334 2.713 1.313", "O -1.117 2.061 -1.161", "H -1.777 -1.588 0.347", "H 1.622 0.355 -2.328", "H -2.664 0.767 2.620", "H -1.564 0.064 1.756", "H -3.294 -0.899 -2.919", "H -1.851 -2.398 -2.920", "H 1.620 -1.998 0.987", "H 0.223 -1.404 1.283", "H 1.741 0.156 1.507", "H 2.839 1.395 1.146", "H 1.801 0.742 -0.057", "H 2.092 -2.997 -1.135", "H 2.019 -1.437 -1.051", "H -0.855 2.082 1.860", "H -0.655 2.528 0.384", "H -2.027 2.323 -1.366", "H 1.167 1.726 1.181"], "saddle 1": ["O -0.423 1.554 -2.689", "In -0.943 0.137 -1.260", "O 2.777 0.175 -0.308", "O -2.699 -0.900 -1.671", "P -1.057 1.245 1.021", "O -3.027 -2.359 0.563", "N 1.678 0.874 2.492", "O -0.306 -2.322 1.341", "O 1.715 2.608 -1.290", "O 0.630 -1.239 -1.021", "H -0.177 1.114 -3.518", "H 3.559 -0.132 -0.790", "H -2.596 -1.436 -2.473", "H 2.028 -0.413 -0.614", "H -1.395 2.605 0.900", "H -2.138 0.733 1.759", "H -3.598 -1.827 1.137", "H -1.266 -2.345 1.136", "H 2.279 0.600 1.706", "H 1.683 0.119 3.181", "H 0.239 1.111 1.837", "H 0.703 -1.836 -1.781", "H 0.101 -2.002 0.500", "H 0.978 2.277 -1.859", "H 2.132 1.789 -0.942", "H -2.958 -1.837 -0.286", "H 2.079 1.705 2.932"], "intermediate 1": ["O 1.385 3.157 -0.996", "In 0.274 1.461 -0.516", "O -1.619 1.051 -1.336", "O -0.571 1.990 1.374", "P 1.070 0.531 -3.133", "O 1.416 -0.198 0.149", "N -1.529 -0.419 2.185", "O -2.180 -1.428 -0.418", "O 0.381 -2.481 -0.797", "O 1.165 -1.395 2.523", "H 1.290 3.806 -0.282", "H -2.273 1.609 -0.887", "H 1.645 -0.896 3.200", "H 0.122 2.292 1.980", "H 0.537 -0.715 -3.529", "H 0.753 1.273 -4.293", "H -1.882 -0.869 1.311", "H -0.676 -0.920 2.500", "H 2.329 -0.116 -0.167", "H -2.247 -0.434 2.913", "H 2.429 0.271 -3.416", "H -2.015 -0.524 -0.807", "H -1.332 -1.904 -0.570", "H 0.812 -1.647 -0.453", "H 0.610 -3.165 -0.151", "H 1.336 -0.908 1.667", "H -1.230 0.578 1.950"], "saddle 2": ["O 1.151 3.334 -0.710", "In 0.100 1.631 -0.197", "O -1.722 1.174 -1.092", "O -0.700 2.009 1.706", "P 1.157 0.606 -3.292", "O 1.292 -0.078 0.092", "N -1.471 -0.497 2.466", "O -2.327 -1.284 -0.139", "O 0.172 -2.334 -0.841", "O 1.254 -1.417 2.413", "H 1.533 3.216 -1.594", "H -1.628 1.143 -2.056", "H 1.805 -0.964 3.068", "H -0.022 2.371 2.297", "H 0.574 -0.647 -3.610", "H 1.198 1.085 -4.627", "H -1.896 -0.880 1.591", "H -0.569 -0.983 2.640", "H 2.175 0.056 -0.285", "H -2.106 -0.612 3.260", "H 2.494 0.134 -3.270", "H -2.168 -0.378 -0.524", "H -1.513 -1.777 -0.391", "H 0.632 -1.509 -0.518", "H 0.482 -3.039 -0.254", "H 1.346 -0.881 1.576", "H -1.244 0.524 2.292"], "the products' complex": ["O 1.463 3.195 -0.615", "In 0.207 1.691 0.038", "O -1.472 1.300 -1.125", "O -0.723 1.994 1.882", "P 0.688 0.300 -3.736", "O 1.388 -0.035 0.191", "N -1.525 -0.582 2.435", "O -2.240 -1.153 -0.256", "O 0.265 -2.190 -0.962", "O 1.173 -1.556 2.393", "H 0.941 3.996 -0.778", "H -1.169 1.132 -2.034", "H 1.725 -1.195 3.101", "H -0.092 2.348 2.526", "H 0.765 -1.002 -4.296", "H 1.312 0.946 -4.836", "H -1.908 -0.886 1.511", "H -0.627 -1.080 2.601", "H 2.288 0.132 -0.129", "H -2.192 -0.768 3.188", "H 1.876 0.178 -2.970", "H -2.036 -0.236 -0.589", "H -1.432 -1.656 -0.507", "H 0.729 -1.405 -0.558", "H 0.563 -2.951 -0.441", "H 1.334 -0.964 1.607", "H -1.300 0.448 2.361"], "saddle 3": ["O 0.481 -1.401 -0.837", "In 0.003 0.616 -1.109", "O 0.293 -1.978 1.784", "O -2.099 -0.059 -1.734", "P 0.465 2.121 -3.066", "O 1.791 0.369 2.174", "N 2.873 1.048 -0.488", "O -2.099 -0.476 2.009", "O -3.191 -1.797 -0.055", "O -0.645 1.311 0.757", "H 1.387 -1.571 -1.137", "H 0.361 -1.817 0.801", "H -2.530 -0.733 -1.127", "H 3.710 0.836 0.063", "H 1.305 2.999 -2.326", "H 1.546 1.329 -3.542", "H -2.734 0.668 -1.828", "H -0.570 -1.583 2.024", "H 3.022 0.602 -1.397", "H 2.889 2.056 -0.657", "H 0.123 1.264 1.356", "H -2.589 -0.071 2.740", "H -2.855 -1.378 0.781", "H -2.744 -2.656 -0.107", "H 1.311 -0.491 2.124", "H -1.598 0.270 1.542", "H 2.095 0.522 1.255"], "intermediate 2": ["O 1.441 -0.706 -0.657", "In 1.130 1.332 -0.192", "O 1.420 -2.571 1.249", "O -2.646 1.425 0.567", "P 3.023 2.974 -0.330", "O -0.734 -1.548 -1.967", "N -0.565 1.674 -1.634", "O -0.824 -1.267 2.275", "O -2.569 -1.354 0.122", "O -0.080 1.222 1.523", "H 2.245 -0.793 -1.192", "H 1.465 -1.895 0.513", "H -1.767 1.450 1.018", "H -0.477 2.545 -2.164", "H 3.335 2.847 1.053", "H 3.962 1.984 -0.734", "H -2.755 0.469 0.360", "H 1.216 -3.409 0.809", "H -0.646 0.905 -2.307", "H -1.444 1.711 -1.098", "H 0.276 1.778 2.233", "H -0.532 -0.341 2.060", "H -1.957 -1.451 -0.645", "H -1.977 -1.416 0.911", "H 0.116 -1.284 -1.510", "H -0.061 -1.822 1.994", "H -0.595 -2.461 -2.257"], "saddle 4": ["O -1.070 1.975 -2.320", "In -0.723 1.032 -0.478", "O -2.369 0.302 0.643", "O 1.947 -1.476 -2.292", "P 1.536 0.814 0.732", "O 2.469 -1.929 0.283", "N -1.162 3.192 0.402", "O -0.474 -0.945 -1.407", "O -0.038 -2.704 0.555", "O -1.257 -1.178 2.536", "H -0.927 1.329 -3.027", "H -2.875 1.030 1.033", "H 0.987 -1.277 -2.044", "H 1.910 -2.236 -2.891", "H 1.339 1.210 2.071", "H 2.393 1.845 0.295", "H 2.439 -1.863 -0.718", "H 2.197 -0.713 0.574", "H -0.475 3.871 0.064", "H -2.085 3.536 0.125", "H -1.126 3.212 1.425", "H -0.278 -2.100 -0.208", "H -1.206 -1.136 -2.012", "H -0.430 -2.247 1.336", "H 1.571 -2.344 0.495", "H -1.698 -0.578 1.858", "H -0.595 -0.620 2.970"], "intermediate 3": ["O -1.290 1.111 -1.129", "In -0.238 0.007 0.365", "O 0.358 -1.396 -1.418", "O 1.086 -1.249 1.474", "P 2.057 1.532 -0.359", "O -0.747 1.353 1.950", "N -2.016 -1.388 0.650", "O 2.770 -2.109 -0.343", "O 0.037 0.540 -3.313", "O -3.147 0.566 2.770", "H -1.295 2.047 -0.882", "H 3.460 -1.446 -0.493", "H -3.781 1.221 2.444", "H 1.448 -0.747 2.219", "H 2.817 1.110 -1.471", "H 1.894 2.890 -0.710", "H 1.290 -1.684 -1.253", "H -1.745 -2.305 1.013", "H 0.364 -0.838 -2.235", "H -2.660 -0.959 1.328", "H 3.104 1.672 0.578", "H 2.237 -1.767 0.443", "H -0.109 1.260 2.673", "H -0.585 0.345 -4.030", "H -0.529 0.864 -2.542", "H -2.246 0.913 2.490", "H -2.535 -1.544 -0.218"], "saddle 5": ["O 0.183 -2.243 -0.398", "In 0.059 -0.286 0.356", "O 1.868 0.153 1.299", "O 0.971 0.450 -1.645", "P -1.082 -1.022 2.774", "O -1.654 0.689 -0.330", "N 0.161 2.531 1.690", "O -0.116 -1.667 -3.017", "O 3.541 0.412 -0.742", "O -2.526 -0.304 -2.641", "H -0.464 -2.819 0.035", "H -0.045 -2.037 -2.095", "H -2.655 0.451 -3.234", "H 1.955 0.406 -1.545", "H -0.341 -1.932 3.554", "H -2.345 -1.649 2.788", "H 1.652 1.042 1.642", "H -0.014 3.071 0.840", "H -2.344 0.701 0.349", "H -0.743 2.410 2.150", "H -1.299 -0.001 3.721", "H 0.716 -0.232 -2.317", "H -0.999 -1.231 -3.017", "H 4.026 -0.419 -0.855", "H 3.010 0.299 0.104", "H -2.233 0.096 -1.769", "H 0.720 3.130 2.304"]}, "run_times": ["search by a learned potential (OrbMol-v2) plus a model of solvation (27 atoms): 754 s on 32 vCPUs (AMD EPYC).", "convergence of saddles, with the descents to their ends, by B3LYP-D4 in C-PCM water, in PySCF, 8 runs (27 atoms): 341 to 811 s each on 8 vCPUs (AMD EPYC, Intel Xeon).", "relaxation of the lowest candidates by B3LYP-D4 in C-PCM water, in PySCF, 8 runs (27 atoms): 85 to 636 s each on 8 vCPUs (AMD EPYC, Intel Xeon).", "search by a learned potential (OrbMol-v2) plus a model of solvation, 5 runs (11 to 27 atoms): 74 to 2,033 s each on 16 vCPUs (AMD EPYC).", "vibrations by B3LYP-D4 in C-PCM water, in PySCF, 11 runs (27 atoms): 710 to 1,097 s each on 16 vCPUs (AMD EPYC, Intel Xeon).", "def2-TZVPD single points in PySCF, in four functionals in SMD water, and in ωB97M-V also in C-PCM and a vacuum, 21 runs (3 to 27 atoms): 18 to 1,172 s each on 4 vCPUs (AMD EPYC, Intel Xeon).", "relaxation of the lowest candidates by B3LYP-D4 in C-PCM water, in PySCF, 9 runs (3 to 16 atoms): 14 to 155 s each on 4 vCPUs (AMD EPYC, Intel Xeon).", "vibrations by B3LYP-D4 in C-PCM water, in PySCF, 6 runs (3 to 16 atoms): 7 to 268 s each on 4 vCPUs (AMD EPYC).", "search by a learned potential (OrbMol-v2) plus a model of solvation, 3 runs (3 to 10 atoms): 10 to 211 s each on 4 vCPUs (AMD EPYC)."]}